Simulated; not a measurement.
{"fragment": "HI", "formula": "HI", "covered_by": "O*, 14 in the cell, or 13.0 a nm²", "face": "RuAl(100)", "about": "Part of a network of reactions for the thermal atomic layer deposition of RuAl on itself. The slab was cut from the crystal at rev-vdW-DF2's lattice (a = 2.993 Å), and is 8.8 Å thick, with its lowest 57% of atoms held and Al outermost. In rev-vdW-DF2 it had the lowest surface energy of 8 endings of 5 low-index faces that aren't polar, each in its smallest cell, at chemical potentials midway between those of the film's equilibria with its two neighbouring solids. In rev-vdW-DF2's tests of this slab with Cl, CO and an adatom, a finer k-mesh than the energies' moved an energy of adsorption by up to 0.02 eV (0.9%), a wider cell (where the site was the same) by 0.02 eV (0.9%), and more held layers by 0.02 eV (1.2%), where the percentages are of those energies' mean size.", "method": "Plane-wave PAW DFT in our DFT code. rev-vdW-DF2 made the structures and vibrations, from starts that learned potentials proposed, and r²SCAN+rVV10, optB88-vdW and RPBE are single points on those structures. optB88-vdW is close kin to rev-vdW-DF2, so their agreement shows little. RPBE has no dispersion, so it binds large fragments too weakly, to the slab and to each other. A star marks what is adsorbed. Energies are electronic, with no zero-point energy unless they say so. PET-MAD ran with D3 dispersion. The slab is Al48Ru36, with its lowest 48 atoms held, in a cell of 1.07 nm² by 27.5 Å, with a dipole correction. Its k-mesh is 2×2 shifted for structures and 3×3 for energies, which are extrapolated from a Gaussian smearing of 0.2 eV. Each energy had a search for lower electronic states. rev-vdW-DF2's also tested for a magnet, and the other methods have spin only where it found one. In a bond or a structure the slab's atoms are marked (s) and the layer's (l), and z is from the slab's highest atom under the layer alone. Atoms count as bonded within 1.22 times the sum of their covalent radii plus 0.1 Å, and hollows of different stacking aren't told apart. Wavenumbers are with the slab held still, so by the reduced mass the stretch of a bond to one of its atoms is too low, by up to about half where that atom is much the lighter. The layer is held still too, so the stretch of a heavy atom's bond to one of its light atoms can be several times too low. The layer's copies are spectators, and whatever the equation names is added to them. Every structure has that same count, which stay whole on the slab but are arranged anew, and its energy is taken against the layer alone, as its own search arranged it, which needn't be the lowest way. What is added can squeeze the spectators into the rest of a small cell, which can cost more than on a wide face at this coverage. Only a metal atom that is added, bare or in a complex, may bond to spectators, and not if one of its ligands is their like. Any other bond to one counts as another species, and so as another step. Whether such a layer would form, or last at a process's temperature, isn't tested here.", "the_layer_alone_in_rev-vdW-DF2": {"copies_by_their_bonds": {"O to 3 Al": 7, "O to 2 Al": 3, "O to 3 Al and 1 Ru": 3, "O to 2 Al and 1 Ru": 1}, "it_rebuilds_the_face": "It moves atoms of the slab by up to about 1.5 Å."}, "known_errors": ["Against 9 binding energies of H, O and small molecules on Ru, Rh and Ir, derived from measurements, the mean absolute error was 0.33 eV (29% of the mean size) in rev-vdW-DF2, 0.49 (43%) in r²SCAN+rVV10, 0.33 (29%) in optB88-vdW and 0.29 (25%) in RPBE. In rev-vdW-DF2, all of them were too strong. RPBE's error is mostly that of NH₃ and two alkanes, which it binds too weakly or not at all. In rev-vdW-DF2, 7 differences between them of over 0.2 eV (0.61 on average) were 25% off, and 100% had the right sign. So rev-vdW-DF2 missed our pass mark (0.2 eV and 25%, with differences under 50% off and 85% right in sign). Trends between faces are barely tested. No measured case had a halogen, a precursor or a large ligand, or was on Mo or a compound.", "That check is of clean faces. Among spectators only two values were checked, water's binding among O on Ru and CO's barrier to burning among O on Rh (with 0.44 of a layer, against the measured 0.5), and the mean absolute error was 0.18 eV (20% of the mean size) in rev-vdW-DF2, 0.33 (37%) in r²SCAN+rVV10, 0.18 (21%) in optB88-vdW and 0.27 (30%) in RPBE. These are too few for a pass.", "A lower arrangement may exist. A fragment that is no step's reactant has seldom had such a start.", "Of 161 random states and tops on covered faces, a search twice as long from another seed found one lower by over 0.1 eV for 29 (18%), by 1.12 eV at most, and only a higher one for 25. It found one for 1 of the 2 that had none.", "In 14 random cases with no spin in the narrower cells, VASP's r²SCAN+rVV10 gave the saddles' heights over their two ends within 0.008 eV of this program's on average (1.0% of their mean size), and 0.04 eV at worst."], "search": "The learned potential PET-MAD relaxed 124 starts, and then 64 changes to the lowest. Some were set aside, as it bonded to a spectator (43 starts); two spectators came within bonding distance (13 starts); it broke up (7 starts); one of the slab's atoms left its site (2 starts). Another learned potential relaxed the lowest again. DFT relaxed 3 of the proposed structures.", "reaction": "HI(g) → HI*", "its_energy_eV": {"covered": {"rev-vdW-DF2": -0.34, "r²SCAN+rVV10": -0.41, "optB88-vdW": -0.4, "RPBE": 0.08, "range": "0.49 eV, 159% of their mean size (0.07 eV without RPBE)", "signs": "differ, but only by RPBE's"}, "clean": {"rev-vdW-DF2": -0.37, "r²SCAN+rVV10": -0.35, "optB88-vdW": -0.4, "RPBE": -0.03}}, "rise_from_the_clean_face_eV": {"rev-vdW-DF2": 0.02, "r²SCAN+rVV10": -0.06, "optB88-vdW": -0.01, "RPBE": 0.11, "range": "0.17 eV, of values near zero (0.08 eV without RPBE)", "signs": "differ, but only by RPBE's"}, "in_rev-vdW-DF2": {"bonded": "no bond to the slab", "bonded_on_the_clean_face": "no bond to the slab", "bonds_to_the_slab_Å": "none, and the nearest contact is 3.66 Å", "own_bonds_Å": {"I1–H2": 1.64}, "bader_charge_e": 0.03, "bader_charges_e": {"I1": 0.1, "H2": -0.08}, "work_function_eV": {"the_layer_alone": 5.28, "with_it": 5.13}, "wavenumbers_cm-1": "21 28 42 269 292 2168", "to_the_nearest_spectators_Å": ["I1–O(l) 3.05", "I1–O(l) 3.54", "I1–O(l) 3.60"], "structure_Å": "I1 0.00 0.00 2.97; H2 -0.62 -1.21 3.88; O(l) 1.10 1.93 0.88; O(l) -1.35 1.16 -0.09; O(l) 0.07 -2.12 0.06"}, "notes_on_the_results": {"doubts": ["HI*, with the layer, moves an atom of the slab by about 1.85 Å, so it doesn't simply lie on the face as that was cut."]}, "run_times": ["a search for a fragment's layers with the learned potential PET-MAD (109 atoms): 3,048 s on 16 vCPUs (AMD EPYC).", "anneals by molecular dynamics, and relaxations with a learned potential, and not DFT (98 atoms): 99 s on one shared H100.", "relaxations with a learned potential, and not DFT, 2 runs (98 to 100 atoms): 1 to 2 s each on one shared H100.", "rev-vdW-DF2 relaxation of a slab in our DFT code, 8 runs (98 to 100 atoms): 57 to 235 s each on 16 vCPUs (AMD EPYC, Intel Xeon).", "rev-vdW-DF2 single point on a slab in our DFT code, with a search for lower electronic states, 6 runs (98 to 100 atoms): 22 to 980 s each on 16 vCPUs (AMD EPYC, Intel Xeon).", "a search for a fragment's poses with the learned potential PET-MAD (86 atoms): 143 s on 16 vCPUs (AMD EPYC).", "a search for a fragment's poses among spectators with the learned potential PET-MAD (100 atoms): 1,242 s on 16 vCPUs (Intel Xeon).", "r²SCAN+rVV10 single point on a slab in our DFT code, with a search for lower electronic states, 3 runs (98 to 100 atoms): 130 to 221 s each on 16 vCPUs (AMD EPYC, Intel Xeon).", "optB88-vdW single point on a slab in our DFT code, with a search for lower electronic states, 3 runs (98 to 100 atoms): 41 to 91 s each on 16 vCPUs (AMD EPYC, Intel Xeon).", "RPBE single point on a slab in our DFT code, with a search for lower electronic states, 3 runs (98 to 100 atoms): 31 to 58 s each on 16 vCPUs (AMD EPYC).", "rev-vdW-DF2 force constants of an adsorbate by finite differences in our DFT code (100 atoms): 570 s on 16 vCPUs (Intel Xeon)."]}